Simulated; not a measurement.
{"formula": "Mg6AlBi", "space_group": "Amm2", "property": "Bader charges", "method": {"name": "r²SCAN, with Bader's analysis of the density", "program": "our DFT code", "known_error": "In our tests on over 100 crystals, our DFT code's and VASP's mean charges of an element differed by 0.01 e in the median, and by about 0.3 e at most, in perchlorates, where our DFT code's match a calculation with all the electrons."}, "notes": ["A Bader charge is not an oxidation state: in a salt it's usually smaller, and in an alloy it also counts how the atoms share the space.", "Our own script averages the atoms' charges, and gives any maximum of the density on a bond between two like atoms of a non-metal or metalloid to those atoms.", "Electrons between the atoms, as in an electride, count as an atom's unless the density has a maximum there.", "The values leave out spin–orbit coupling."], "caution": "Some of these results are doubtful; see the notes after them.", "values": {"mean_charges_e": {"Mg": null, "Al": -2.28, "Bi": -2.3}, "mean_basin_volumes_Å3": {"Mg": 11.6, "Al": 43.6, "Bi": 48.7}, "electrons_outside_the_atoms_per_formula_unit": null}, "structure": {"cell": {"a": 5.145, "b": 6.481, "c": 10.871}, "sites": [["Mg", "2a", 0, 0, 0], ["Mg", "2a", 0, 0, 0.4947], ["Mg", "4d", 0, 0.2358, 0.247], ["Mg", "4e", 0.5, 0.2492, 0.5779], ["Al", "2b", 0.5, 0, 0.3303], ["Bi", "2b", 0.5, 0, 0.8278]], "relaxed_in": "r²SCAN", "starting_structure": "a calculated one from the Alexandria database"}, "ground_state": {"method": "r²SCAN", "program": "our DFT code", "energy_above_hull_meV_per_atom": 117, "magnetic_order": "none"}, "notes_on_the_results": {"notes": ["The density has maxima away from the nuclei, whose 1.90 electrons per formula unit belong to no atom.", "Some are so faint that a small change of the density could remove them. Mg has +1.08 e with them and about +0.76 without, so its charge is not settled.", "The basins leave out 11% of the cell, where the density is under 0.001 electrons per bohr³ or belongs to no atom."]}, "run_times": {"this_property": ["Our DFT code, r²SCAN single point with Bader charges (8 atoms, 504 k-points): 22 s on 4 vCPUs (AMD EPYC)."]}}